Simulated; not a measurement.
{"formula": "Mg2PdAg5", "space_group": "Pbam", "property": "orbital make-up of the electronic states", "method": {"name": "r²SCAN, with Löwdin's projections of the states", "program": "our DFT code", "known_error": "In our tests on 61 crystals, our DFT code and VASP agreed within 0.05 eV on a centre and 1 point on a share nine times in ten, but another choice of orbitals often changes a share by 10 to 60% of itself, and typically moves a centre by 0.1 eV, or by 0.3 for an early metal's d and 0.7 for a metal's p."}, "notes": ["Our DFT code projects the states on free atoms' orbitals, made orthogonal by Löwdin's method, and our own script averages over energy, so counts and shares are approximate.", "A shell's centre is the mean energy of the middle 80% of its filled states, over all its element's atoms, and its marks are the means around their 10% and 90% points. Its count includes its share of the bonds, so a formally empty shell has one too.", "Energies are from the Fermi level, and states are counted down to −12 eV. A shell may have gaps between its marks, so its centre is a mean and needn't be a level. Weight in a distant band can pull a mark far out, and the centre too.", "Densities of states are of both spins, and are converged to about 5%, except beside narrow peaks and in dips. Those at the Fermi level are averaged over about 0.1 eV, so beside a steep edge they take in its tail."], "caution": "Some of these results are doubtful; see the notes after them.", "structure": {"cell": {"a": 5.822, "b": 11.632, "c": 4.011}, "sites": [["Mg", "4g", 0.2259, 0.1169, 0], ["Pd", "2b", 0, 0, 0.5], ["Ag", "2d", 0, 0.5, 0.5], ["Ag", "4g", 0.2378, 0.3724, 0], ["Ag", "4h", 0.0172, 0.7498, 0.5]], "relaxed_in": "r²SCAN", "starting_structure": "a calculated one from the Alexandria database"}, "values": {"filled_shells": {"Pd 4d": {"electrons_per_atom": 9.6, "centre_eV": -2.75, "lower_mark_eV": -4.7, "upper_mark_eV": -1.9}, "Ag 4d": {"electrons_per_atom": 9.9, "centre_eV": -5.1, "lower_mark_eV": -6.2, "upper_mark_eV": -3.7}}, "states_at_the_fermi_level_per_eV_per_atom": 0.31, "mean_states_per_eV_per_atom_in_ranges_from_the_fermi_level": {"−1.5 to 0 eV": 0.26, "−0.3 to 0 eV": 0.32, "0 to 0.3 eV": 0.28, "0 to 1.5 eV": 0.28}, "shares_at_the_fermi_level_percent": {"Ag 4d": 10, "Pd 4d": 8, "the rest": 82}, "states_at_the_fermi_level_per_eV_per_atom_of_its_element": {"Pd 4d": 0.19, "Ag 4d": 0.049}}, "ground_state": {"method": "r²SCAN", "program": "our DFT code", "energy_above_hull_meV_per_atom": 27, "magnetic_order": "none"}, "notes_on_the_results": {"notes": ["Within 1.5 eV of the Fermi level the density of states, per eV and atom and averaged over about 0.1 eV, is highest (0.33) at the lower end of that range. Within 1.5 eV of the Fermi level it is lowest (0.18) at −0.80 eV.", "The rest of the states lies in shells that aren't named, such as most elements' outer s, or in no orbital, as between the atoms. At the Fermi level it is so large that the named shells are a poor description. Most metals' empty p shells aren't projected on, so their neighbours' counts and shares take in part of that weight."]}, "run_times": {"this_property": ["Our DFT code, r²SCAN single point with density of states (16 atoms, 162 k-points, 1,056-point k-mesh for the density of states): 47 s on 16 vCPUs (AMD EPYC)."]}}